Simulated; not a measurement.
{"material": "amorphous Si₆₂B₂₂C₁₀N₆ at 2.080 g/cm³", "nominal_atomic_percent": {"B": 22.0, "C": 10.0, "N": 6.0, "Si": 62.0}, "how_its_cells_were_made": "Learned potentials (NEPs) cooled 6 melts of about 100 atoms (starting temperature 2900 to 3600 K) at 6.4 to 7.8 K/ps, at the stated density. Of several coolings of each, the amorphous one of lowest energy was annealed by the learned potential PET-MAD. The amorphous ones were 2 from NEP89 and 4 from the NEP fitted to PBEsol. VASP, in r²SCAN+rVV10 without spin, then relaxed each glass's atoms at 0 K. Springs hindered gas molecules from forming while it was hot. The density is an input. So fast a quench leaves far more dangling bonds than a real film has, and the composition may really crystallise or unmix.", "cell": "Number 2 of 6. One cell's values scatter about the glass's.", "atoms_in_the_cell": {"B": 22, "C": 10, "N": 6, "Si": 62}, "structure": {"method": "A learned potential's quench, last relaxed in r²SCAN+rVV10 by our DFT code.", "cubic_cell_side_angstrom": 12.035, "positions_angstrom": {"B": [[0.69, 4.53, 4.07], [1.97, 6.48, 5.22], [7.07, 10.08, 9.48], [2.11, 3.23, 2.14], [5.4, 6.35, 1.52], [3.16, 4.83, 3.82], [10.58, 3.66, 6.16], [2.22, 5.83, 7.59], [11.18, 4.98, 5.38], [4.34, 5.54, 5.84], [0.55, 3.9, 2.47], [9.69, 3.81, 0.67], [6.69, 5.76, 2.34], [10.83, 4.87, 11.97], [10.71, 2.47, 1.39], [10.11, 2.19, 11.84], [11.49, 4.02, 1.25], [11.73, 2.25, 6.17], [10.14, 3.64, 10.9], [11.94, 3.54, 5.2], [2.08, 4.0, 9.42], [4.64, 3.23, 2.65]], "C": [[3.01, 4.94, 8.56], [2.6, 7.33, 10.47], [2.12, 2.45, 9.18], [3.07, 6.33, 6.32], [5.55, 5.06, 6.76], [0.78, 6.43, 8.07], [2.47, 8.93, 7.74], [4.97, 7.44, 8.41], [0.88, 7.58, 5.36], [11.2, 9.16, 7.18]], "N": [[4.49, 6.99, 0.76], [4.58, 8.82, 5.57], [1.88, 5.36, 4.26], [1.13, 4.58, 10.31], [4.4, 5.22, 4.46], [3.29, 3.76, 2.82]], "Si": [[2.75, 10.7, 7.2], [4.99, 1.78, 1.33], [0.92, 11.98, 2.04], [4.45, 11.93, 8.28], [10.79, 0.6, 5.29], [9.27, 11.88, 7.06], [3.95, 6.26, 9.59], [3.12, 9.87, 0.98], [3.45, 1.94, 7.88], [1.13, 1.84, 7.58], [11.09, 8.25, 2.85], [11.86, 10.59, 5.99], [6.18, 8.91, 4.7], [11.2, 6.89, 4.76], [6.39, 11.96, 2.14], [9.54, 4.46, 9.11], [5.31, 10.59, 0.44], [2.53, 1.57, 0.97], [3.81, 10.39, 5.06], [9.04, 9.09, 1.9], [5.61, 4.54, 10.1], [7.23, 1.37, 10.4], [2.91, 9.06, 9.61], [2.33, 10.36, 3.19], [8.79, 3.45, 7.06], [4.58, 4.0, 8.06], [1.62, 1.54, 10.77], [11.05, 5.75, 7.57], [1.51, 11.05, 10.26], [0.95, 6.34, 9.98], [8.8, 11.57, 1.73], [7.04, 7.82, 2.62], [0.51, 7.93, 1.0], [0.74, 11.65, 8.02], [10.03, 7.76, 6.58], [6.41, 6.53, 7.67], [0.68, 9.16, 4.3], [5.91, 11.29, 4.44], [7.68, 8.13, 6.42], [10.71, 0.84, 2.69], [0.08, 3.41, 11.26], [9.02, 10.28, 10.27], [7.71, 6.77, 11.48], [3.84, 7.93, 6.94], [11.22, 6.8, 11.49], [10.62, 10.49, 8.41], [9.09, 0.39, 11.51], [7.58, 5.68, 9.47], [0.81, 8.12, 7.19], [6.34, 3.11, 11.8], [6.89, 4.18, 5.84], [5.85, 4.51, 3.7], [2.87, 7.65, 0.31], [5.85, 8.18, 0.12], [6.24, 0.01, 6.72], [7.81, 4.77, 0.87], [9.41, 8.36, 11.65], [5.83, 11.53, 10.22], [7.51, 10.23, 7.51], [5.46, 8.8, 9.66], [7.8, 1.45, 7.95], [0.85, 10.27, 0.35]]}}, "density": {"method": "It's an input.", "g_per_cm3": 2.08}, "pressure": {"method": "The static pressure at that density, in r²SCAN+rVV10 by our DFT code.", "known_error": "It was within 1.5 GPa of VASP's in 19 films. It depends on the quench, and isn't a prediction of a deposited film's stress.", "gpa": -4.9}, "thermal_conductivity": {"method": "Calculated by the harmonic theory of Allen and Feldman, in r²SCAN+rVV10 without spin, by our plane-wave PAW DFT code. That relaxed the cell's atoms again at its volume, to 0.003 eV/Å, and found its force constants by perturbation theory, at 500 eV and the k-point (¼, ¼, ¼). They were interpolated to 4×4×4 wavevectors, with the long-ranged forces of the Born charges. A mode's diffusivity sums its couplings to the others by the heat flux, and we gave that sum's delta function a Gaussian's standard deviation of 1.3 meV, which is four spacings of the lower half of the modes. The modes have Bose–Einstein statistics, and the structure is frozen at every temperature. Anharmonicity, the long free paths of sound waves, any electrons' heat and a film's interfaces are left out.", "known_error": "It failed its check, and can read far too low. For 17 films of silicon nitride, silicon and carbon at room temperature, it gave a median 0.7 of the measured value, and 0.4 to 1.0 for eight in ten. It told them apart no better than one constant does. Hydrogenated silicon came out at a third of the measured value, and a bulk diamond-like carbon at under a tenth. Three carbon films read 0.8 to 1.5 at room temperature, and 0.4 to 0.9 at 100 K.", "cautions": ["Some of these results are doubtful; see the notes after them."], "at_300_k_w_per_m_k": 0.706, "along_x_y_and_z_at_300_k_w_per_m_k": [0.737, 0.681, 0.699], "by_temperature_w_per_m_k": {"100 K": 0.389, "150 K": 0.534, "200 K": 0.62, "250 K": 0.673, "300 K": 0.706, "400 K": 0.744, "500 K": 0.763, "600 K": 0.774}, "notes_on_the_results": {"cautions": ["In this cell, halving or doubling the Gaussian changes the value at 100 K by 14%."]}}, "dielectric_response": {"method": "Perturbation theory in r²SCAN+rVV10 by our DFT code, on a shifted 2×2×2 mesh, with the ions' part from the harmonic modes at Γ. One soft mode can dominate that part in a cell.", "known_error": "These weren't checked against measurements, and defect levels in a quenched cell's gap can inflate them. In 16 cells the electronic constant was a median 7% above that of a method in VASP, and the static one 11%.", "electronic_dielectric_constant": 15.2, "static_dielectric_constant": 18.7, "mean_born_charges_e": {"B": 0.17, "C": -2.82, "N": -3.03, "Si": 0.69}}, "notes_on_the_results": {"remarks": ["The cells that count have small voids, as 2% of their volume lies over 2.5 Å from any atom."]}, "run_times": ["r²SCAN+rVV10 relaxation, perturbation theory with a field and Allen–Feldman sums in our DFT code (100 atoms): 844 s on 16 vCPUs (AMD EPYC)."]}